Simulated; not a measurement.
{"formula": "Ce4ThN5H4", "space_group": "I-4", "property": "refractive index and optical absorption", "method": {"name": "r²SCAN by independent particles, moved to HSE06's gap, without excitons, local fields, phonons or spin–orbit coupling", "program": "dft", "known_error": "We have no test on magnets, and in our tests on 54 other crystals with direct gaps over 1.2 eV, it missed the refractive index measured below the gap by 3% on average."}, "notes": ["The onsets share the error of HSE06's gap. We have no test on such magnets, and in our tests on 44 magnetic insulators of 3d metals HSE06 missed the measured gap by 0.7 eV on average.", "Coordinates of k are in the reciprocal axes of the conventional cell.", "The remaining notes are on the crystal's structure and ground state.", "r²SCAN leaves the 4f electron of trivalent Ce at the Fermi level, which can make an insulator a metal. A partly filled 4f shell has several states in r²SCAN, and a calculation can end in one that is up to 0.1 eV per atom above the lowest.", "r²SCAN can choose the wrong magnetic order, or give one to a crystal that really has none."], "caution": "Some of these results are doubtful; see the notes after them.", "values": {"refractive_index_at_long_wavelengths": 3.61, "electronic_permittivity": 13.1, "refractive_index_at_589_nm": 3.74, "refractive_index_at_589_nm_by_polarisation": {"across c": 3.73, "along c": 3.76}, "birefringence_at_long_wavelengths": 0.062, "birefringence_at_589_nm": 0.028, "abbe_number": null, "onset_of_direct_absorption_at_1_per_μm_eV": 0.45, "onset_above_band_gap_eV": 0.14, "onset_of_direct_absorption_at_10_per_μm_eV": 0.52, "direct_absorption_at_589_nm_per_μm": 4.2, "efficiency_of_an_ideal_solar_cell_0.5_μm_thick_by_direct_absorption_percent": 3.9}, "structure": {"cell": {"a": 8.638, "c": 5.484}, "sites": [["Ce", "8g", 0.1023, 0.2973, 0.4929], ["Th", "2a", 0, 0, 0], ["N", "2c", 0, 0.5, 0.25], ["N", "8g", 0.1008, 0.7944, 0.7454], ["H", "8g", 0.0997, 0.8001, 0.2522]], "relaxed_in": "r²SCAN", "starting_structure": "a calculated one, made by putting other elements into a structure from the Materials Project or the Crystallography Open Database and relaxing it with the learned potential PET-OMat"}, "ground_state": {"method": "r²SCAN", "program": "dft", "energy_above_hull_meV_per_atom": 27, "magnetic_order": "ferromagnetic", "kind_of_order_is_decided_in_this_method": false}, "notes_on_the_results": {"notes": ["Every transition is moved up by 0.26 eV, which makes the least direct gap 0.45 eV, as in HSE06. The band gap in HSE06 is 0.31 eV, and without phonons nothing is absorbed between the two.", "The transition across r²SCAN's least direct gap, at the zone-boundary point k = (1, 0, 0), is forbidden or nearly so: its Kane energy 2|p|²/m is under 0.01 eV. No transition at that point up to 3.0 eV higher has a mean Kane energy of 1 eV. But absorption is strong just above that gap, so the transition across the least direct gap doesn't describe the edge.", "The polarisations' onsets lie close together: their spread, from where one reaches 1 per μm to where all do, is 0.02 eV.", "Up to 7 eV, the mean ε₂, smoothed by 0.1 eV, has peaks of 12 at 0.6 eV, 14 at 2.7 eV and 7.0 at 5.8 eV.", "Light of 589 nm lies above the direct gap, so the index there is the real part of a complex one, which we haven't tested and which can change fast with the wavelength. The mean index rises by 0.6469 from 656 to 486 nm, for an Abbe number of 4.3, which doesn't count, since the crystal absorbs at or near those wavelengths.", "Sunlight (AM1.5G) offers 68.9 mA/cm² above the band gap of 0.31 eV, of which a film 500 nm thick on a mirror, with no reflection at its front, absorbs 52.5 by direct transitions. With only the radiative loss of a perfect absorber with that gap, a film's efficiency would be 3.9%. That is as uncertain as the absorption near the edge.", "The shift exceeds the gap that it corrects, so the strength of the absorption near the edge is uncertain. Where that absorption is strong, the index is uncertain too, even at long wavelengths. In a magnet one shift for all transitions is crude, and those within an ion's own shell, which colour many such crystals, are missing. r²SCAN misplaces the f levels of Ce, so the transitions from or to them are unreliable.", "The remaining notes are on the crystal's structure and ground state.", "The magnetic order is undecided, since the lowest states are too close to rank with confidence.", "In r²SCAN, a gap as narrow as this crystal's is often half the real one, or less."]}, "run_times": {"this_property": ["HSE06 single point with band energies, 3 runs (14 atoms, 45 k-points, spin-polarised): from 2.6 min (bands at 3 k-points) to 5.9 min (bands at 5 k-points) on 16 vCPUs (Intel Xeon), summing to 13 min.", "PBEsol+U single point, 2 runs (14 atoms, 3×3×3 k-mesh, spin-polarised): 35 to 43 s each on 4 vCPUs (Intel Xeon).", "PBEsol+U search for the lowest filling of the orbitals (14 atoms, 3×3×3 k-mesh, spin-polarised, light settings): 4.3 min on 4 vCPUs (Intel Xeon).", "r²SCAN single point with independent-particle optics, 2 runs (14 atoms, 180 k-points, spin-polarised): 56 s (1 k-point for the optics, 77 empty bands) and 7.1 min (104 empty bands, k·p interpolation between the k-points) on 16 vCPUs (Intel Xeon).", "Together these used 6.0 vCPU-hours."]}}